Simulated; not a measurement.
{"formula": "Ba3ZnTa2O9", "space_group": "P-3m1", "property": "electric field gradients and quadrupole couplings", "method": {"name": "r²SCAN", "program": "dft", "known_error": "In our tests on 74 crystals, 83 quadrupole couplings of various elements lay typically 10% from the measured ones, and within 25% four times in five, though small ones can be far off."}, "notes": ["The gradients are for atoms at rest. Vzz is the tensor's principal value of largest size. A coupling is the size of eQVzz/h, for the isotope's tabulated quadrupole moment Q (Stone, IAEA, INDC(NDS)-0833, 2021). A site's number counts its element's sites in the structure's order.", "Spin–orbit coupling is left out, which can move the gradients at and beside Ta. In our tests it moved some heavy elements' by next to nothing, and Bi's in Bi₂Se₃ by over half.", "The remaining notes are on the crystal's structure and ground state.", "In a wide-gap oxide of Ti, V, Nb, Ta, Mo or W, the gap in r²SCAN is typically 0 to 15% below the measured edge of absorption, by our tests.", "With spin–orbit coupling a gap in r²SCAN is usually too narrow, so it needn't be nearer the real one than the gap without."], "values": {"sites": {"Ba1": {"Vzz_1e21_V_per_m2": -1.19, "asymmetry": 0.0, "isotope": "137Ba", "quadrupole_coupling_size_MHz": 6.79, "highest_NQR_line_MHz": 3.39}, "Ba2": {"Vzz_1e21_V_per_m2": 0.96, "asymmetry": 0.0, "isotope": "137Ba", "quadrupole_coupling_size_MHz": 5.47, "highest_NQR_line_MHz": 2.74}, "Zn": {"Vzz_1e21_V_per_m2": -0.49, "asymmetry": 0.0, "Vzz_axis": "along c", "isotope": "67Zn", "quadrupole_coupling_size_MHz": 1.43, "highest_NQR_line_MHz": 0.43}, "Ta": {"Vzz_1e21_V_per_m2": 3.0, "asymmetry": 0.0, "isotope": "181Ta", "quadrupole_coupling_size_MHz": 230, "highest_NQR_line_MHz": 49.2}, "O1": {"Vzz_1e21_V_per_m2": 2.39, "asymmetry": 0.05, "isotope": "17O", "quadrupole_coupling_size_MHz": 1.48, "highest_NQR_line_MHz": 0.444}, "O2": {"Vzz_1e21_V_per_m2": 1.9, "asymmetry": 0.0, "isotope": "17O", "quadrupole_coupling_size_MHz": 1.18, "highest_NQR_line_MHz": 0.353}}}, "structure": {"cell": {"a": 5.784, "c": 7.115}, "sites": [["Ba", "1a", 0, 0, 0], ["Ba", "2d", "1/3", "2/3", 0.3384], ["Zn", "1b", 0, 0, 0.5], ["Ta", "2d", "1/3", "2/3", 0.8245], ["O", "3e", 0.5, 0, 0], ["O", "6i", 0.1724, 0.8276, 0.6765]], "relaxed_in": "r²SCAN", "starting_structure": "a calculated one from the Materials Project"}, "ground_state": {"method": "r²SCAN", "program": "dft", "energy_above_hull_meV_per_atom": 0, "magnetic_order": "none"}, "run_times": {"this_property": ["r²SCAN single point with electric field gradients (15 atoms, 243 k-points): 15 s on 4 vCPUs (AMD EPYC)."]}}